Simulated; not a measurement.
{"material": "amorphous Sb₄₅Ge₆Se₄₉", "nominal_atomic_percent": {"Ge": 6.0, "Sb": 45.0, "Se": 49.0}, "how_its_cells_were_made": "A learned potential (a NEP) cooled 6 melts of about 100 atoms (starting temperature 1200 K) at 0.7 K/ps, under 0.3 GPa, and another, PET-MAD, annealed them. VASP, in r²SCAN+rVV10 without spin, then relaxed each glass's atoms and volume at 0 K. The melts were cooled under a load, which was chosen to bring six trial glasses near their measured densities. So fast a quench leaves more disorder than a real glass has, and the composition may really crystallise or unmix.", "cell": "Number 6 of 6. One cell's values scatter about the glass's.", "atoms_in_the_cell": {"Ge": 6, "Sb": 46, "Se": 50}, "structure": {"method": "A learned potential's quench, last relaxed in r²SCAN+rVV10 by our DFT code.", "cubic_cell_side_angstrom": 14.655, "positions_angstrom": {"Ge": [[9.72, 12.79, 0.98], [12.95, 12.25, 9.95], [0.39, 11.62, 13.21], [8.57, 2.86, 12.4], [11.29, 7.88, 8.32], [5.22, 14.12, 11.02]], "Sb": [[1.88, 7.08, 6.35], [9.38, 10.27, 6.05], [11.61, 13.92, 4.02], [6.87, 6.55, 14.07], [6.95, 12.36, 13.54], [5.04, 8.24, 11.64], [8.06, 9.25, 9.52], [1.98, 13.66, 12.5], [4.95, 3.17, 2.56], [13.16, 1.22, 7.83], [3.66, 4.69, 4.74], [4.07, 13.26, 6.27], [4.2, 4.57, 10.91], [1.08, 0.29, 4.35], [10.42, 2.99, 1.93], [9.29, 11.73, 8.58], [5.94, 0.54, 3.42], [14.12, 8.59, 11.28], [9.61, 4.46, 9.33], [8.73, 2.17, 6.04], [2.92, 5.26, 8.32], [3.95, 9.68, 0.56], [8.09, 9.42, 1.4], [9.58, 5.3, 12.13], [5.36, 8.65, 3.97], [14.6, 12.28, 7.11], [6.59, 12.29, 5.35], [11.81, 8.45, 3.29], [11.45, 3.21, 5.78], [0.43, 7.49, 1.37], [11.47, 9.08, 13.99], [2.2, 5.85, 12.65], [12.58, 1.91, 3.52], [12.16, 10.47, 5.39], [10.16, 5.09, 3.96], [0.75, 12.71, 1.0], [6.75, 2.67, 14.38], [2.88, 1.82, 10.96], [12.05, 3.87, 12.85], [1.65, 9.11, 8.45], [14.45, 5.01, 6.46], [4.52, 9.48, 9.03], [6.51, 6.35, 10.07], [10.57, 0.65, 10.48], [0.96, 3.39, 1.19], [10.61, 1.38, 13.27]], "Se": [[4.49, 0.73, 9.17], [10.54, 8.98, 10.31], [5.22, 7.14, 7.94], [1.13, 0.0, 7.0], [5.32, 10.84, 2.52], [7.82, 14.22, 0.67], [12.19, 5.86, 8.93], [5.26, 0.92, 5.86], [9.87, 7.57, 0.73], [8.56, 1.01, 3.72], [14.04, 12.93, 4.12], [9.42, 7.79, 6.85], [7.51, 13.68, 11.38], [5.14, 4.54, 13.53], [7.99, 2.31, 10.12], [2.98, 13.2, 3.92], [2.97, 1.78, 1.65], [1.81, 10.62, 6.29], [4.04, 12.12, 11.28], [11.38, 14.27, 7.02], [12.16, 4.59, 0.69], [0.75, 3.66, 8.47], [1.17, 3.51, 13.16], [2.28, 5.58, 1.64], [0.76, 6.44, 10.58], [9.44, 11.56, 13.59], [12.84, 11.62, 12.38], [11.78, 13.81, 1.25], [12.92, 9.88, 1.42], [4.47, 3.68, 7.02], [2.06, 9.34, 2.29], [3.2, 12.85, 0.1], [8.06, 4.7, 0.83], [13.29, 0.11, 10.37], [7.22, 9.66, 11.99], [9.44, 11.21, 2.75], [1.29, 3.61, 4.7], [5.04, 7.29, 1.16], [13.13, 8.93, 7.23], [11.66, 2.85, 9.66], [1.45, 9.53, 12.69], [7.93, 4.52, 5.14], [7.84, 7.99, 3.54], [7.35, 13.21, 7.69], [12.98, 7.15, 13.12], [14.01, 7.08, 3.72], [0.21, 0.21, 14.36], [0.75, 12.04, 9.61], [4.6, 1.05, 12.77], [5.97, 9.91, 6.22]]}}, "density": {"method": "The volume that VASP's r²SCAN+rVV10 gave after the learned potential's quench.", "known_error": "It was about 4% under the measured density in 32 chalcogenide glasses and films.", "g_per_cm3": 5.27}, "thermal_conductivity": {"method": "Calculated by the harmonic theory of Allen and Feldman, in r²SCAN+rVV10 without spin, by our plane-wave PAW DFT code. That relaxed the cell's atoms again at its volume, to 0.003 eV/Å, and found its force constants by perturbation theory, at 300 eV and Γ. They were interpolated to 4×4×4 wavevectors, with the long-ranged forces of the Born charges. A mode's diffusivity sums its couplings to the others by the heat flux, and we gave that sum's delta function a Gaussian's standard deviation of 0.33 meV, which is four spacings of the lower half of the modes. The modes have Bose–Einstein statistics, and the structure is frozen at every temperature. Anharmonicity, the long free paths of sound waves, any electrons' heat and a film's interfaces are left out.", "known_error": "It usually reads low, and it failed its check on changes. For about 35 chalcogenide glasses and films at room temperature, it gave a median of about 0.75 of the measured value, and 0.6 to 1.15 for eight in ten. Most bulk selenides read about 0.7, as did Ge₂Sb₂Te₅, the best-measured film, while one laboratory's films and two Te-rich glasses mostly read high. It followed the changes among bulk Ge–Ga–Se glasses, but among like tellurides it did worse than assuming none. Other temperatures are unchecked, and many such glasses soften or crystallise below 600 K.", "at_300_k_w_per_m_k": 0.151, "along_x_y_and_z_at_300_k_w_per_m_k": [0.156, 0.15, 0.146], "by_temperature_w_per_m_k": {"100 K": 0.138, "150 K": 0.146, "200 K": 0.149, "250 K": 0.15, "300 K": 0.151, "400 K": 0.152, "500 K": 0.152, "600 K": 0.152}}, "dielectric_response": {"method": "Perturbation theory in r²SCAN+rVV10 by our DFT code, on one shifted k-point, with the ions' part from the harmonic modes at Γ. One soft mode can dominate that part in a cell.", "known_error": "These weren't checked against measurements, and defect levels in a quenched cell's gap can inflate them. In 99 chalcogenide cells the electronic constant was a median 6% above that of a method in VASP, and the static one 9%. In this cell, the program warned that the k-points may be too few for this response.", "electronic_dielectric_constant": 12.8, "static_dielectric_constant": 29.5, "mean_born_charges_e": {"Ge": 2.33, "Sb": 2.01, "Se": -2.13}}, "run_times": ["r²SCAN+rVV10 relaxation, perturbation theory with a field and Allen–Feldman sums in our DFT code (102 atoms): 1,131 s on 16 vCPUs (AMD EPYC)."]}